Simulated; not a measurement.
{"formula": "SrMo3O6(PO4)2", "space_group": "P2_1/m", "property": "band gap", "method": {"name": "HSE06, without phonons or spin–orbit coupling", "program": "dft", "known_error": "In our one test on a magnet of a 4d or 5d metal HSE06's gap was about 2 eV wider than the measured one, and in 44 magnetic insulators of 3d metals it missed by 0.7 eV on average."}, "notes": ["Those differ slightly, which adds to the error of any difference between the runs, and can by itself fail a check.", "An atomic sphere holds only a third to three quarters of a 4d or 5d ion's spin.", "Coordinates of k are in the reciprocal axes of the conventional cell.", "The remaining notes are on the crystal's structure and ground state.", "The gap in r²SCAN+U may be too narrow, but a U on Mo or W can also open a gap in a crystal that is really a metal.", "r²SCAN+U can choose the wrong magnetic order, or give one to a crystal that really has none.", "A U can give moments to a compound with one d electron that really has none, as it does the metal SrVO₃, and VO₂, whose ions really pair."], "caution": "Some of these results are doubtful; see the notes after them.", "structure": {"cell": {"a": 8.36, "b": 6.441, "c": 10.668, "beta": 112.74}, "sites": [["Sr", "2e", 0.0111, 0.25, 0.2471], ["Mo", "2e", 0.3352, 0.25, 0.8766], ["Mo", "2e", 0.748, 0.25, 0.5126], ["Mo", "2e", 0.7613, 0.25, 0.8337], ["P", "2e", 0.3431, 0.25, 0.5612], ["P", "2e", 0.3785, 0.25, 0.1998], ["O", "2e", 0.2742, 0.25, 0.6739], ["O", "2e", 0.4377, 0.25, 0.0805], ["O", "2e", 0.5349, 0.25, 0.3331], ["O", "2e", 0.5412, 0.25, 0.6149], ["O", "2e", 0.5589, 0.25, 0.8848], ["O", "2e", 0.8717, 0.25, 0.7029], ["O", "2e", 0.8944, 0.25, 0.4392], ["O", "2e", 0.9289, 0.25, 0.9854], ["O", "4f", 0.2154, 0.0269, 0.861], ["O", "4f", 0.2594, 0.0637, 0.1921], ["O", "4f", 0.2648, 0.0633, 0.4664]], "relaxed_in": "r²SCAN+U (U = 2.7 eV on Mo)", "starting_structure": "a measured one from the Crystallography Open Database"}, "values": {"band_gap_eV": 2.26, "gap_type": "direct", "valence_top_at": "zone-boundary point k = (0, 0, 0.5)", "conduction_bottom_at": "zone-boundary point k = (0, 0, 0.5)", "least_direct_gap_eV": 2.26, "sizes_of_the_largest_moments_within_atomic_spheres_μB": {"Mo": 0.39}}, "ground_state": {"method": "r²SCAN+U", "program": "dft", "energy_above_hull_meV_per_atom": 1, "band_gap_eV": 1.93, "magnetic_order": "ferrimagnetic"}, "notes_on_the_results": {"notes": ["Both edges belong to the spin of the negative moments.", "The valence bands are as high at Γ, to within 0.01 eV.", "HSE06 can hold up moments and open a false gap in a compound of a 4d or 5d metal that is really a metal, as many ruthenates and molybdates are.", "The remaining notes are on the crystal's structure and ground state.", "Its opposed Mo moments are equal, as in an antiferromagnet, and it counts as ferrimagnetic only because no symmetry relates their sites.", "A U works against bonds between atoms of Mo or W, and favours moments in their place: in our tests with r²SCAN, it removed the pairs of MoO₂'s measured structure, and took the real La₂Mo₂O₇ from 9 to 67 meV per atom above the hull. Here such atoms have moments and lie near enough to bond, so those moments, the structure and any gap may be false, and the crystal may seem more stable than it is."]}, "run_times": {"this_property": ["HSE06 single point with band energies (40 atoms, 18 k-points, bands at 1 k-point, spin-polarised): 67 s on 32 vCPUs (AMD EPYC).", "PBEsol+U single point, 2 runs (40 atoms, 9 k-points, spin-polarised): 18 to 19 s each on 4 vCPUs (AMD EPYC).", "PBEsol+U search for the lowest filling of the orbitals (40 atoms, 9 k-points, spin-polarised, light settings): 1.7 min on 4 vCPUs (AMD EPYC).", "HSE06 single point with band energies (40 atoms, 18 k-points, bands at 1 k-point, spin-polarised): 4.4 min on 32 vCPUs (AMD EPYC).", "Together these used 3.1 vCPU-hours."]}}